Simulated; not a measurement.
{"formula": "Mo2P4O15", "space_group": "P2_1/c", "property": "Bader charges", "method": {"name": "r²SCAN+U (U = 2.7 eV on Mo), with Bader's analysis of the density", "program": "our DFT code", "known_error": "In our tests on over 100 crystals, our DFT code's and VASP's mean charges of an element differed by 0.01 e in the median, and by about 0.3 e at most, in perchlorates, where our DFT code's match a calculation with all the electrons."}, "notes": ["Sites are numbered by element in the order of the structure's list, and are given only where an element's atoms differ by 0.05 e or more.", "A Bader charge is not an oxidation state: in a salt it's usually smaller, and in an alloy it also counts how the atoms share the space.", "Our own script averages the atoms' charges, and gives any maximum of the density on a bond between two like atoms of a non-metal or metalloid to those atoms.", "The remaining notes are on the crystal's structure and ground state.", "The gap in r²SCAN+U may be too narrow, but a U on Mo or W can also open a gap in a crystal that is really a metal.", "r²SCAN+U can choose the wrong magnetic order, or give one to a crystal that really has none.", "A U can give moments to a compound with one d electron that really has none, as it does the metal SrVO₃, and VO₂, whose ions really pair."], "structure": {"cell": {"a": 8.351, "b": 6.698, "c": 10.941, "beta": 105.67}, "sites": [["Mo", "4e", 0.2995, 0.2434, 0.3432], ["P", "4e", 0.0831, 0.6257, 0.6214], ["P", "4e", 0.3187, 0.5533, 0.1003], ["O", "2a", 0, 0, 0], ["O", "4e", 0.0471, 0.2294, 0.8309], ["O", "4e", 0.1735, 0.714, 0.0585], ["O", "4e", 0.2054, -0.0027, 0.2147], ["O", "4e", 0.2597, 0.1004, 0.6791], ["O", "4e", 0.3304, 0.0276, 0.4747], ["O", "4e", 0.3428, 0.0627, 0.9404], ["O", "4e", 0.4734, 0.6651, 0.1737]], "relaxed_in": "r²SCAN+U (U = 2.7 eV on Mo)", "starting_structure": "a calculated one from the Alexandria database"}, "values": {"mean_charges_e": {"Mo": 2.73, "P": 3.92, "O": -1.41}, "charges_of_unlike_sites_e": {"O1": -1.62, "O2": -1.49, "O3": -1.6, "O4": -1.51, "O5": -1.48, "O6": -1.47, "O7": -0.74, "O8": -1.46}, "mean_basin_volumes_Å3": {"Mo": 9.9, "P": 2.8, "O": 16.6}}, "ground_state": {"method": "r²SCAN+U", "program": "our DFT code", "energy_above_hull_meV_per_atom": 0, "magnetic_order": "antiferromagnetic"}, "notes_on_the_results": {"notes": ["The basins leave out 5% of the cell, where the density is under 0.001 electrons per bohr³."]}, "run_times": {"this_property": ["Our DFT code, r²SCAN+U single point with Bader charges (42 atoms, 72 k-points, spin-polarised): 2.6 min on 16 vCPUs (AMD EPYC)."]}}